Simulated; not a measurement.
{"series": "Added F atoms in amorphous Ga–Zn oxide (Ga:Zn = 1:1)", "what_changes": "the site", "about": "These values are gathered from the members' own records, and the series may have further members that aren't given here. A pair of members is compared in the methods that have both. The methods disagree on it if two put it in opposite orders, each by more than any stated margin, and it's otherwise too close to tell if one is within that margin. Signs are counted likewise. A percentage is null where the mean size is within the margin. Agreement between methods doesn't show that they're right.", "quantities": [{"quantity": "the formation energy at charge −1, in eV", "methods_and_checks": ["Plane-wave PAW DFT in our DFT code, in periodic amorphous cells of about 72 metal atoms that a learned potential quenched and r²SCAN relaxed. r²SCAN found the structures, and the hybrids are single points there. DD-PBE0 has 1/ε∞ of exact exchange, and HISS is a double range-separated hybrid. Each site is an O that was chosen at random, apart from its cell's others. \"HSE06, relaxed\" is no single point, but has each structure converged again in HSE06. At each charge DFT relaxed starting structures about the site. Where a first round of those gave a form of the wanted sort, with an even number of electrons, a learned potential proposed more. The lowest form of that sort was taken, which needn't be the lowest in the cell. Where hops were searched, it then settled, step by step, into any lower minimum that it reaches with its charge kept, either over less than 0.2 eV or, if that minimum is no hop away, by a way no higher than its lowest hop. The film wasn't annealed about it. Only the ion F⁻ was searched, between the film's atoms or in the place of an O that it pushes out. The first starts lay within about 3.5 Å of the chosen O, and were followed wherever they relaxed to. A formation energy has the Fermi level at the same method's conduction edge, counts F from ½F₂ at rest, and has Kumagai and Oba's correction for a charge's images. A site that has no such form, as one that traps nothing, has no value. At 30 sites of ten such defects in three compositions, r²SCAN's search was repeated with up to twice the starts and other random shakes. Of their 55 forms, 51 kept their energy within 0.05 eV. The other four differed by 0.3 to 0.5 eV (20 to 35% of r²SCAN's mean gap), two each way, so a search can miss a lower form. In cells four times as large, relaxed again in r²SCAN at the lower cutoff and with no new search, 55 formation energies moved by 0.13 eV, and 39 levels by 0.12 (root mean squares; both about 9% of that gap). Those of charged added O, of two holes and of two trapped electrons moved by up to 0.5. At the same structures, 16 r²SCAN levels differed in VASP by 0.04 eV, and 47 formation energies by 0.08 (root mean squares; 3 and 6% of that gap). No energy or level of this defect in an amorphous film was compared with a measurement, so those and their trends with composition are unchecked. In crystals, the enthalpies of making ZnF₂ and GaF₃ from their metals' oxides and F₂, with O₂ given off, were compared with measured ones, at 298 K and with r²SCAN's harmonic modes. HSE06's were 2.5% off (0.05 eV for each F; a root mean square), within our bar of 0.2 eV, r²SCAN's and DD-PBE0's 3%, and HISS's 6%. HSE06's gap of amorphous InGaZnO₄ is 21% under measured ones, and DD-PBE0's and HISS's are 8 to 9% over."], "members": [{"member": "cell 1, site 110", "note": "Its own metals are Zn3.", "r²SCAN": -3.55, "HSE06": -3.74, "DD-PBE0": -4.44, "HISS": -4.68, "HSE06, relaxed": -3.76}, {"member": "cell 1, site 138", "note": "Its own metals are Zn3.", "r²SCAN": -3.55, "HSE06": -3.74, "DD-PBE0": -4.44, "HISS": -4.68, "HSE06, relaxed": -3.75}, {"member": "cell 2, site 102", "note": "Its own metals are GaZn.", "r²SCAN": -3.53, "HSE06": -3.56, "DD-PBE0": -4.16, "HISS": -4.18, "HSE06, relaxed": -3.57}, {"member": "cell 2, site 115", "note": "Its own metals are Zn3. A form of it settled lower while its hops were searched.", "r²SCAN": -4.16, "HSE06": -4.21, "DD-PBE0": -4.85, "HISS": -4.96, "HSE06, relaxed": -4.22}, {"member": "cell 3, site 78", "note": "Its own metals are Zn2.", "r²SCAN": -3.98, "HSE06": -4.09, "DD-PBE0": -4.72, "HISS": -4.78, "HSE06, relaxed": -4.11}, {"member": "cell 3, site 89", "note": "Its own metals are GaZn.", "r²SCAN": -3.94, "HSE06": -4.02, "DD-PBE0": -4.64, "HISS": -4.64, "HSE06, relaxed": -4.04}, {"member": "cell 4, site 148", "note": "Its own metals are Zn3.", "r²SCAN": -3.5, "HSE06": -3.54, "DD-PBE0": -4.13, "HISS": -4.12, "HSE06, relaxed": -3.54}, {"member": "cell 4, site 72", "note": "Its own metals are GaZn.", "r²SCAN": -3.5, "HSE06": -3.52, "DD-PBE0": -4.11, "HISS": -4.08, "HSE06, relaxed": -3.53}, {"member": "cell 5, site 101", "note": "Its own metals are Zn2. A form of it settled lower while its hops were searched.", "r²SCAN": -3.64, "HSE06": -3.72, "DD-PBE0": -4.34, "HISS": -4.38, "HSE06, relaxed": -3.73}, {"member": "cell 5, site 79", "note": "Its own metals are Zn2.", "r²SCAN": -3.52, "HSE06": -3.59, "DD-PBE0": -4.2, "HISS": -4.23, "HSE06, relaxed": -3.6}, {"member": "cell 6, site 107", "note": "Its own metals are GaZn.", "r²SCAN": -3.43, "HSE06": -3.44, "DD-PBE0": -4.02, "HISS": -4.01, "HSE06, relaxed": -3.45}, {"member": "cell 6, site 89", "note": "Its own metals are Zn2.", "r²SCAN": -3.48, "HSE06": -3.49, "DD-PBE0": -4.07, "HISS": -4.06, "HSE06, relaxed": -3.5}, {"member": "cell 7, site 116", "note": "Its own metals are GaZn.", "r²SCAN": -3.78, "HSE06": -3.83, "DD-PBE0": -4.45, "HISS": -4.48, "HSE06, relaxed": -3.85}, {"member": "cell 7, site 87", "note": "Its own metals are GaZn.", "r²SCAN": -3.78, "HSE06": -3.83, "DD-PBE0": -4.45, "HISS": -4.48, "HSE06, relaxed": -3.84}, {"member": "cell 8, site 152", "note": "Its own metals are GaZn2. A form of it settled lower while its hops were searched.", "r²SCAN": -3.42, "HSE06": -3.44, "DD-PBE0": -4.06, "HISS": -4.12, "HSE06, relaxed": -3.45}, {"member": "cell 8, site 98", "note": "Its own metals are GaZn2.", "r²SCAN": -3.15, "HSE06": -3.18, "DD-PBE0": -3.81, "HISS": -3.87, "HSE06, relaxed": -3.19}], "agreement": {"margin": 0.05, "all methods": {"on_each_member's_sign": {"agree": 16, "disagree": 0}, "on_each_pair's_order": {"agree": 86, "disagree": 7, "too_close_to_tell": 27}}, "HSE06 against r²SCAN": {"on_each_member's_sign": {"agree": 16, "disagree": 0}, "on_each_pair's_order": {"agree": 94, "disagree": 0, "too_close_to_tell": 26}, "mean_difference": -0.0644, "mean_absolute_difference_as_percent_of_the_mean_size": 1.8, "mean_absolute_difference_in_changes_between_members_as_percent_of_their_mean_size": 21.3}, "DD-PBE0 against r²SCAN": {"on_each_member's_sign": {"agree": 16, "disagree": 0}, "on_each_pair's_order": {"agree": 89, "disagree": 2, "too_close_to_tell": 29}, "mean_difference": -0.686, "mean_absolute_difference_as_percent_of_the_mean_size": 19.0, "mean_absolute_difference_in_changes_between_members_as_percent_of_their_mean_size": 33.6}, "HISS against r²SCAN": {"on_each_member's_sign": {"agree": 16, "disagree": 0}, "on_each_pair's_order": {"agree": 86, "disagree": 7, "too_close_to_tell": 27}, "mean_difference": -0.74, "mean_absolute_difference_as_percent_of_the_mean_size": 20.4, "mean_absolute_difference_in_changes_between_members_as_percent_of_their_mean_size": 60.3}, "HSE06, relaxed against r²SCAN": {"on_each_member's_sign": {"agree": 16, "disagree": 0}, "on_each_pair's_order": {"agree": 94, "disagree": 0, "too_close_to_tell": 26}, "mean_difference": -0.0763, "mean_absolute_difference_as_percent_of_the_mean_size": 2.1, "mean_absolute_difference_in_changes_between_members_as_percent_of_their_mean_size": 22.6}}}, {"quantity": "the barrier of the lowest hop found at charge −1 (F moves to another place), in eV", "methods_and_checks": ["Plane-wave PAW DFT in our DFT code, in periodic amorphous cells of about 72 metal atoms that a learned potential quenched and r²SCAN relaxed. r²SCAN found the structures, and the hybrids are single points there. DD-PBE0 has 1/ε∞ of exact exchange, and HISS is a double range-separated hybrid. Each site is an O that was chosen at random, apart from its cell's others. \"HSE06, relaxed\" is no single point, but has each structure converged again in HSE06. At each charge DFT relaxed starting structures about the site. Where a first round of those gave a form of the wanted sort, with an even number of electrons, a learned potential proposed more. The lowest form of that sort was taken, which needn't be the lowest in the cell. Where hops were searched, it then settled, step by step, into any lower minimum that it reaches with its charge kept, either over less than 0.2 eV or, if that minimum is no hop away, by a way no higher than its lowest hop. The film wasn't annealed about it. Only the ion F⁻ was searched, between the film's atoms or in the place of an O that it pushes out. The first starts lay within about 3.5 Å of the chosen O, and were followed wherever they relaxed to. A hop moves the defect by over 1.5 Å, or changes which anions are bonded to each other. It keeps its charge all the way, and in r²SCAN has a barrier back of at least 0.15 eV. Ways on which the charge leaves for a band weren't aimed at, and don't count. A move of under 2.5 Å counts only if the ion both loses a metal and gains one. Changing places with an O was hardly searched. A hop may only cross the void that it's in, and leaving that can take several times as much, so the lowest doesn't show how mobile it is. A hop's barrier is r²SCAN's highest saddle over the start, with no zero-point energy or correction for images. Where it has several, those within 0.1 eV of that one were tested too, and some lower ones, as where its prefactor is large. Its rate adds the waiting time over any of them that lengthens the wait by a quarter or more in some method. An untested one may still be the slowest. A rate is along that one way, and counts no time in any minimum but the start. A hop's end may fall further. A single hop may be undone, so these aren't the activation energies of diffusion. A hop is a site's lowest of its sort in r²SCAN, even where the defect would sooner ionise. A site has no value where none of that sort was converged, and may have none where its search suggests a lower one, so those that have one needn't be typical. Nor has it one in a method in which the hop is shallow, with a filled level at its start or a counted saddle over the conduction edge or within 0.3 eV of it. Of a site's hops that end with the same sort of bonds among anions, only the lowest counts, and none does where a lower way was left unjoined. At 14 sites of seven such defects in two compositions, r²SCAN's search was repeated with about twice the starts and paths. Two, of F and Cl in an O's place, found lower starts and hadn't ended. Of the others' 14 lowest barriers, eight stayed within 0.05 eV, and six fell, by 3 to 23%, so a lower hop is often missed. Converged again in cells four times as large, in r²SCAN at the lower cutoff, 13 barriers moved by 0.06 eV (root mean square; 4% of their mean), and one of them by about 20%. Another, which moves 26 atoms, didn't converge there. At the same structures, 94 r²SCAN barriers, none of them O₂'s, differed in VASP by 0.05 eV (root mean square; 4% of their mean), and the oxide ion's by 9%. Against the RPA at the same structures, 131 barriers of F, Cl, N₂ and the oxide ion differed by 8% in r²SCAN, 4% in HSE06, 5% in DD-PBE0 and 14% in HISS (root mean squares, over their mean of 1.3 eV). These defects' prefactors weren't tested, and nor was the harmonic approximation. We know of no measured barrier or rate that is surely this defect's, so these values are unchecked."], "members": [{"member": "cell 1, site 110", "note": "Its own metals are Zn3.", "DD-PBE0": 0.97, "HSE06, relaxed": 0.9}, {"member": "cell 1, site 138", "note": "Its own metals are Zn3.", "HSE06, relaxed": 0.9}, {"member": "cell 2, site 102", "note": "Its own metals are GaZn.", "r²SCAN": 1.05, "HSE06": 1.16, "DD-PBE0": 1.23, "HISS": 1.38, "HSE06, relaxed": 1.17}, {"member": "cell 2, site 115", "note": "Its own metals are Zn3.", "r²SCAN": 1.62, "HSE06": 1.65, "DD-PBE0": 1.69, "HISS": 1.79, "HSE06, relaxed": 1.66}, {"member": "cell 3, site 78", "note": "Its own metals are Zn2.", "r²SCAN": 1.5, "HSE06": 1.61, "DD-PBE0": 1.68, "HISS": 1.86, "HSE06, relaxed": 1.61}, {"member": "cell 3, site 89", "note": "Its own metals are GaZn.", "r²SCAN": 1.71, "HSE06": 1.76, "DD-PBE0": 1.82, "HISS": 1.85, "HSE06, relaxed": 1.77}, {"member": "cell 4, site 148", "note": "Its own metals are Zn3.", "r²SCAN": 0.71, "HSE06": 0.65, "DD-PBE0": 0.59, "HISS": 0.51, "HSE06, relaxed": 0.65}, {"member": "cell 4, site 72", "note": "Its own metals are GaZn.", "r²SCAN": 0.59, "HSE06": 0.54, "DD-PBE0": 0.54, "HISS": 0.48, "HSE06, relaxed": 0.54}, {"member": "cell 5, site 101", "note": "Its own metals are Zn2. It starts from a lower form than the first search's, into which it settled.", "r²SCAN": 0.56, "HSE06": 0.55, "DD-PBE0": 0.56, "HISS": 0.55, "HSE06, relaxed": 0.55}, {"member": "cell 5, site 79", "note": "Its own metals are Zn2.", "r²SCAN": 1.44, "HSE06": 1.42, "DD-PBE0": 1.4, "HISS": 1.4, "HSE06, relaxed": 1.42}, {"member": "cell 6, site 107", "note": "Its own metals are GaZn.", "r²SCAN": 1.36, "HSE06": 1.38, "DD-PBE0": 1.37, "HISS": 1.43, "HSE06, relaxed": 1.38}, {"member": "cell 7, site 116", "note": "Its own metals are GaZn.", "r²SCAN": 0.78, "HSE06": 0.76, "DD-PBE0": 0.8, "HISS": 0.81}, {"member": "cell 7, site 87", "note": "Its own metals are GaZn.", "r²SCAN": 0.78, "HSE06": 0.76, "DD-PBE0": 0.79, "HISS": 0.8, "HSE06, relaxed": 0.76}, {"member": "cell 8, site 152", "note": "Its own metals are GaZn2. It starts from a lower form than the first search's, into which it settled.", "r²SCAN": 0.48, "HSE06": 0.5, "DD-PBE0": 0.53, "HISS": 0.6, "HSE06, relaxed": 0.5}, {"member": "cell 8, site 98", "note": "Its own metals are GaZn2.", "r²SCAN": 0.82, "HSE06": 0.88, "DD-PBE0": 0.97, "HISS": 1.1, "HSE06, relaxed": 0.87}]}]}